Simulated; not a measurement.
{"formula": "C20H26N4O6", "space_group": "P-1", "property": "refractive index and optical absorption", "method": {"name": "r²SCAN+rVV10 by independent particles, moved to HSE06's gap, without excitons, local fields, phonons or spin–orbit coupling", "program": "dft", "known_error": "In our tests on three crystals of molecules or rare-gas atoms the refractive index was 6 to 9% too high, partly because their relaxed cells are denser than the measured ones."}, "notes": ["Local fields, which are strong in a molecule or a molecular ion, would lower the index most along its bonds, and can halve the birefringence, though they hardly changed a carbonate's.", "The onsets rest on HSE06's gap, which is too narrow in such crystals, and leave out excitons, which lower a real edge and so take back much of that error, or reverse it. In our two tests, that gap lay 0.3 and 0.4 eV above the measured edge of absorption.", "Coordinates of k are in the reciprocal axes of the conventional cell.", "The remaining notes are on the crystal's structure and ground state.", "In a crystal of molecules, the gap in r²SCAN+rVV10 was typically 35 to 45% narrower than by G₀W₀ in our tests."], "values": {"refractive_index_at_long_wavelengths": 1.68, "electronic_permittivity": 2.83, "refractive_index_at_589_nm": 1.71, "refractive_index_at_589_nm_by_polarisation": {"at 52° from b": 1.5, "at 30° from a": 1.78, "at 42° from c": 1.83}, "birefringence_at_long_wavelengths": 0.297, "birefringence_at_589_nm": 0.324, "abbe_number": 35, "onset_of_direct_absorption_at_1_per_μm_eV": 4.84, "onset_above_band_gap_eV": 0.25, "onset_of_direct_absorption_at_10_per_μm_eV": 5.35, "direct_absorption_at_589_nm_per_μm": 0, "efficiency_of_an_ideal_solar_cell_0.5_μm_thick_by_direct_absorption_percent": 0.0}, "structure": {"cell": {"a": 5.017, "b": 5.311, "c": 18.057, "alpha": 95.81, "beta": 97.57, "gamma": 91.71}, "sites": [["C", "2i", 0.0453, 0.133, 0.348], ["C", "2i", 0.1183, 0.8466, 0.5878], ["C", "2i", 0.1441, 0.2952, 0.8184], ["C", "2i", 0.1803, 0.1299, 0.8731], ["C", "2i", 0.2904, 0.6183, 0.5798], ["C", "2i", 0.31, 0.2811, 0.7625], ["C", "2i", 0.3825, 0.9557, 0.8706], ["C", "2i", 0.414, 0.6128, 0.5069], ["C", "2i", 0.4638, 0.0475, 0.1883], ["C", "2i", 0.443, 0.7755, 0.9276], ["H", "2i", -0.0233, 0.8531, 0.5365], ["H", "2i", -0.0098, 0.4338, 0.818], ["H", "2i", 0.0557, 0.1391, 0.918], ["H", "2i", 0.0534, 0.7573, 0.9508], ["H", "2i", 0.1672, 0.4447, 0.5802], ["H", "2i", 0.3149, 0.9236, 0.3076], ["H", "2i", 0.2829, 0.5833, 0.0038], ["H", "2i", 0.2441, 1.0217, 0.5931], ["H", "2i", 0.2545, 0.6157, 0.4593], ["H", "2i", 0.2854, 0.4086, 0.7191], ["H", "2i", 0.3083, 0.1831, 0.1942], ["H", "2i", 0.4495, 0.6238, 0.6278], ["H", "2i", 0.465, 0.2111, 0.4921], ["O", "2i", 0.032, 0.2728, 0.2981], ["O", "2i", 0.2071, 0.9409, 0.3523], ["O", "2i", 0.3307, 0.3164, 0.0627], ["N", "2i", 0.2481, 0.7196, 0.9678], ["N", "2i", 0.4994, 0.8889, 0.2409]], "relaxed_in": "r²SCAN+rVV10", "starting_structure": "a measured one from the Crystallography Open Database"}, "ground_state": {"method": "r²SCAN+rVV10", "program": "dft", "energy_above_hull_meV_per_atom": 139, "magnetic_order": "none"}, "notes_on_the_results": {"notes": ["Every transition is moved up by 1.28 eV, which makes the least direct gap 4.62 eV, as in HSE06. The band gap in HSE06 is 4.59 eV, and without phonons nothing is absorbed between the two.", "The transition across r²SCAN+rVV10's least direct gap, at the zone-boundary point k = (0, 0.5, 0), is weak: its Kane energy 2|p|²/m is 0.01 eV, as a mean over polarisations. The first transition at that point whose mean Kane energy is 1 eV or more lies 1.69 eV higher.", "Some polarisation reaches 1 per μm at 4.71 eV, and at 5.34 eV all of them do, a spread of 0.63 eV. The first polarisation lies at 24° from c and the last at 52° from c, 74° apart. In between, the strongest absorption falls back to 0.19 per μm, at 5.09 eV.", "Up to 12 eV, the mean ε₂, smoothed by 0.1 eV, has peaks of 2.4 at 5.6 eV, 2.8 at 6.4 eV, 1.7 at 7.3 eV and 2.4 at 8.4 eV.", "The remaining notes are on the crystal's structure and ground state.", "Its volume ends 7% smaller than in the measured structure from which it began. The calculation leaves out thermal and zero-point expansion."]}, "run_times": {"this_property": ["HSE06 single point with band energies (56 atoms, 12 k-points, bands at 8 k-points): 48 s on 16 vCPUs (Intel Xeon).", "r²SCAN+rVV10 single point with independent-particle optics (56 atoms, 48 k-points, 12-point k-mesh for the optics, 205 bands, k·p interpolation between the k-points): 19 s on 16 vCPUs (AMD EPYC).", "r²SCAN+rVV10 single point with independent-particle optics (56 atoms, 48 k-points, 1 k-point for the optics, 76 empty bands): 32 s on 16 vCPUs (Intel Xeon).", "Together these used 26 vCPU-minutes."]}}